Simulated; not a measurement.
{"formula": "CaAg5", "space_group": "P6/mmm", "property": "relaxed structure and formation energy", "method": {"name": "r²SCAN", "program": "dft", "known_error": "On alloys and other crystals with few anions or none in our tests, it missed measured formation enthalpies by 0.05 eV per atom and volumes by 1.5% on average. Its competing phases and elements may have used any of our builds. Put on one zero, their energies agreed within 0.13 meV per atom in nine of ten, but about one magnetic run in fifty ended in another state."}, "notes": ["A learned potential took the relaxation's first steps, and DFT finished it. No distortion of lower symmetry was looked for, except any that an order of spins or orbitals brings, so the crystal may be unstable against one.", "The hull is built from a list of measured and predicted phases of these elements, in the same method. Most of those were relaxed by a learned potential and then loosely by DFT, which in a few left the potential's cell as it was.", "In our tests the cohesive energies of 22 transition metals missed by 0.4 eV per atom on average, and a compound carries its elements' errors in proportion.", "The states at the Fermi level are averaged over about 0.1 eV.", "A label such as Ag1 counts that element's sites, in the structure's order.", "The formation energy is relative to fcc Ca and fcc Ag."], "values": {"formation_energy_eV_per_atom": -0.155, "energy_above_hull_meV_per_atom": 9, "cohesive_energy_eV_per_atom": 2.89, "band_gap_eV": 0.0, "states_at_fermi_level_per_eV_per_atom": 0.35, "unenhanced_sommerfeld_coefficient_mJ_per_K2_per_mol_of_atoms": 0.82, "density_g_per_cm3": 7.72, "volume_Å3_per_atom": 20.76, "magnetic_order": "none", "dimensions_of_bonding": 3, "is_polar": false, "nearest_neighbours_Å": {"Ag–Ag": 2.79, "Ca–Ag": 3.22}, "neighbours": {"Ca": "18 Ag (6 at 3.22 and 12 at 3.62 Å)", "Ag1": "9 Ag (6 at 2.82 and 3 at 3.22 Å) and 3 Ca at 3.22 Å", "Ag2": "8 Ag (4 at 2.79 and 4 at 2.82 Å) and 4 Ca at 3.62 Å [distorted icosahedron]"}, "lowest_mixture_of_other_formulas": [{"formula": "Ca2Ag7", "space_group": "Cmcm", "share_of_atoms": 0.75, "formation_energy_eV_per_atom": -0.218, "structure_is_from": "the Materials Project"}, {"formula": "Ag", "share_of_atoms": 0.25}], "energy_above_that_mixture_meV_per_atom": 9}, "structure": {"cell": {"a": 5.579, "c": 4.622}, "sites": [["Ca", "1a", 0, 0, 0], ["Ag", "2c", "1/3", "2/3", 0], ["Ag", "3g", 0.5, 0, 0.5]], "relaxed_in": "r²SCAN", "before_relaxation": {"source": "a calculated one from the Alexandria database", "space_group": "P6/mmm", "cell": {"a": 5.62, "c": 4.705}, "sites": [["Ca", "1a", 0, 0, 0], ["Ag", "2c", "1/3", "2/3", 0], ["Ag", "3g", 0.5, 0, 0.5]]}}, "notes_on_the_results": {"notes": ["Another structure of this formula, one built by analogy with a form of CaAu₅, in space group F-43m, lies 3 meV per atom above the crystal, which counts as a tie, and its volume is about 4% smaller.", "The relaxed crystal is itself among the listed phases, one built by analogy with a form of EuAg₅.", "No lower state came from starting with parallel spins."]}, "run_times": {"relaxation_and_ground_state": ["The learned potential PET-MAD, first guess at the structure, which DFT may not use (6 atoms): 14 s on 4 vCPUs (AMD EPYC).", "r²SCAN single point, 5 runs (6 atoms): from 4 s (392 k-points, light settings) to 7 s (891 k-points) on 4 vCPUs, summing to 31 s.", "r²SCAN relaxation (6 atoms, 392 k-points, 6 steps): 15 s on 4 vCPUs (Intel Xeon).", "r²SCAN relaxation (6 atoms, 891 k-points, 5 steps): 10 s on 16 vCPUs (Intel Xeon).", "r²SCAN single point with band energies (6 atoms, 441 k-points, bands at 152 k-points): 7 s on 4 vCPUs (AMD EPYC).", "Together these used 7.1 vCPU-minutes."]}}